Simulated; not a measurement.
{"formula": "KZn2(BO3)Br2", "space_group": "R32", "property": "spin–orbit splittings at the band edges", "method": {"name": "r²SCAN with spin–orbit coupling", "program": "dft", "known_error": "In our tests on 11 semiconductors with no atom heavier than tellurium, r²SCAN's split-off energies were typically 5% under the measured ones (in Carrier and Wei, arXiv:cond-mat/0403409), while its gaps are usually too narrow, and its spin splittings have had only one test against measurement (Sakano et al., arXiv:1205.3005)."}, "notes": ["The bands, and so the gap, were made self-consistent with spin–orbit coupling, with no atom moved.", "Coordinates of k are in the reciprocal axes of the conventional cell.", "The remaining notes are on the crystal's structure and ground state.", "The gap in r²SCAN is typically 20 to 30% too narrow, by our tests."], "values": {"r²SCAN_gap_without_the_coupling_eV": 4.3, "r²SCAN_gap_with_the_coupling_eV": 4.3, "valence_top_at": "near k = (0.33, 0.33, 0)", "conduction_bottom_at": "Γ", "valence_spin_splitting_meV": 1, "conduction_spin_splitting_meV": 0, "conduction_spin_splitting_coefficient_α_eV_Å": "under 0.05"}, "measured": ["Measured: optical gap 5.93 eV (UV absorption).", "Measured: optical gap 6.01 eV (UV absorption edge)."], "structure": {"cell": {"a": 4.967, "c": 28.367}, "sites": [["K", "3a", 0, 0, 0], ["Zn", "6c", 0, 0, 0.1917], ["B", "3b", 0, 0, 0.5], ["O", "9e", 0.7234, 0, 0.5], ["Br", "6c", 0, 0, 0.2763]], "relaxed_in": "r²SCAN", "starting_structure": "a calculated one from the Open Quantum Materials Database"}, "ground_state": {"method": "r²SCAN", "program": "dft", "energy_above_hull_meV_per_atom": 0, "magnetic_order": "none"}, "notes_on_the_results": {"notes": ["Without the coupling, neither edge is a threefold level that lies clear of the other bands, so no split-off energy is given.", "Spins at the valence edge: the band's two branches lie within 1 meV of each other. The edge is a valley away from the k-points at which time reversal makes them meet, so it has no linear coefficient. Of such points the band comes nearest to the edge at Γ, 107 meV lower, near which its branches part by 2αk, with α of 0.28 eV Å along [0 0 1] and next to nothing across it.", "Spins at the conduction edge: the band's two branches lie within 1 meV of each other. Near Γ they have no splitting that is linear in k, or one with a coefficient under 0.05 eV Å."]}, "run_times": {"this_property": ["r²SCAN+SOC single point with band energies (9 atoms, 49 k-points, with a search for the band edges over many further k-points): 21 s on 16 vCPUs (AMD EPYC)."]}}